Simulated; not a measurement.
{"formula": "Pt5AgP", "space_group": "P4/mmm", "property": "relaxed structure and formation energy", "method": {"name": "r²SCAN", "program": "our DFT code", "known_error": "On alloys and other crystals with few anions or none in our tests, it missed measured formation enthalpies by 0.05 eV per atom and volumes by 1.5% on average."}, "notes": ["A learned potential took the relaxation's first steps, and DFT finished it. No distortion of lower symmetry was looked for, except any that an order of spins or orbitals brings, so the crystal may be unstable against one.", "The values with spin–orbit coupling rest on a further run, with no atom moved. All the others leave it out. In our tests on six compounds, our DFT code and VASP differed by 0.01 eV per atom on average in the coupling's effect on the formation energy.", "The hull is built from a list of measured and predicted phases of these elements, in the same method. Most of those were relaxed by a learned potential and then loosely by DFT, which in a few left the potential's cell as it was.", "In our tests the cohesive energies of 22 transition metals missed by 0.4 eV per atom on average, and a compound carries its elements' errors in proportion.", "The states at the Fermi level are averaged over about 0.1 eV.", "A label such as Pt1 counts that element's sites, in the structure's order.", "Our list of phases has no other structure of this formula, so none was compared."], "structure": {"cell": {"a": 3.92, "c": 7.067}, "sites": [["Pt", "1a", 0, 0, 0], ["Pt", "4i", 0, 0.5, 0.2978], ["Ag", "1c", 0.5, 0.5, 0], ["P", "1b", 0, 0, 0.5]], "relaxed_in": "r²SCAN", "before_relaxation": {"source": "a calculated one from the Materials Project", "space_group": "P4/mmm", "cell": {"a": 3.963, "c": 7.118}, "sites": [["Pt", "1a", 0, 0, 0], ["Pt", "4i", 0, 0.5, 0.297], ["Ag", "1c", 0.5, 0.5, 0], ["P", "1b", 0, 0, 0.5]]}}, "values": {"formation_energy_eV_per_atom": -0.224, "energy_above_hull_meV_per_atom": 22, "cohesive_energy_eV_per_atom": 5.17, "band_gap_eV": 0.0, "states_at_fermi_level_per_eV_per_atom": 0.72, "unenhanced_sommerfeld_coefficient_mJ_per_K2_per_mol_of_atoms": 1.7, "density_g_per_cm3": 17.04, "volume_Å3_per_atom": 15.51, "magnetic_order": "none", "formation_energy_with_spin_orbit_eV_per_atom": -0.195, "band_gap_with_spin_orbit_eV": 0.0, "states_at_fermi_level_with_spin_orbit_per_eV_per_atom": 0.75, "dimensions_of_bonding": 3, "is_polar": false, "nearest_neighbours_Å": {"Pt–P": 2.43, "Pt–Ag": 2.77}, "neighbours": {"Pt1": "4 Ag at 2.77 Å and 8 Pt at 2.88 Å [cuboctahedron]", "Pt2": "2 P at 2.43 Å (108° apart), 7 Pt (4 at 2.77, 1 at 2.86 and 2 at 2.88 Å) and 2 Ag at 2.88 Å", "Ag": "12 Pt (4 at 2.77 and 8 at 2.88 Å) [cuboctahedron]", "P": "8 Pt at 2.43 Å [PPt₈ cube]"}, "shortest_distances_of_other_pairs_Å": {"Ag–Ag": 3.92}, "lowest_mixture_of_other_formulas": [{"formula": "Pt5P2", "space_group": "C2/c", "share_of_atoms": 0.5, "formation_energy_eV_per_atom": -0.445, "structure_is_from": "the Materials Project"}, {"formula": "PtAg", "space_group": "R-3m", "share_of_atoms": 0.286, "formation_energy_eV_per_atom": -0.082, "structure_is_from": "the Materials Project"}, {"formula": "Pt", "share_of_atoms": 0.214}], "energy_above_that_mixture_meV_per_atom": 22}, "notes_on_the_results": {"notes": ["The formation energy is relative to fcc Pt, fcc Ag and black P (measured enthalpies start from red P or else from white P, which lies higher).", "The relaxed crystal is itself among the listed phases, one from the Materials Project, and the Materials Project or the COD lists a sample in its space group.", "No lower state came from starting with parallel or opposed spins."]}, "run_times": {"relaxation_and_ground_state": ["Our DFT code, r²SCAN single point, 11 runs: from 3 s (7 atoms, 392 k-points, light settings) to 35 s (7 atoms, 294 k-points, spin-polarised, light settings) on 4 vCPUs, summing to 3.1 min.", "Our DFT code, r²SCAN relaxation (7 atoms, 384 k-points, 5 steps): 38 s on 4 vCPUs (Intel Xeon).", "Our DFT code, r²SCAN single point with band energies (7 atoms, 392 k-points, bands at 205 k-points): 13 s on 4 vCPUs (AMD EPYC).", "Our DFT code, r²SCAN single point with density of states (7 atoms, 216 k-points, 1,728-point k-mesh for the density of states): 10 s on 4 vCPUs (AMD EPYC).", "Our DFT code, r²SCAN+SOC single point with density of states (7 atoms, 216 k-points, 1,728-point k-mesh for the density of states): 46 s on 16 vCPUs (AMD EPYC).", "Together these used 29 vCPU-minutes."]}}